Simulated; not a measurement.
{"film": "Ni", "face": "Ni(111)", "precursor": "Ni(CH2CHCH2)Cp", "co_reactants": ["H2O"], "abbreviations": {"CpH": "cyclopentadiene, C5H6", "Cp": "cyclopentadienyl, C5H5"}, "about": "A calculated cycle of thermal atomic layer deposition (ALD), in growth on one face of the film itself, so it says nothing of nucleation on another material. Its values are calculated, and use a measurement only where they say so. The precursor and the process may never have been tried, and volatility wasn't calculated. * marks an adsorbed species, (g) a gas and (s) a solid. Formulas show which atoms are joined, and no multiple bonds.", "caveat": "In rev-vdW-DF2's tests of this slab with Cl, CO and an adatom, a finer k-mesh than the energies' moved an energy of adsorption by up to 0.01 eV (0.8%), a wider cell (where the site was the same) by 0.007 eV (0.4%), and more held layers by 0.01 eV (0.6%), where the percentages are of those energies' mean size. r²SCAN+rVV10 makes the clean slab a stronger magnet than rev-vdW-DF2 does (0.81 μB an atom against 0.65), and can stand apart on it: counted from CH₄ and H₂, it puts a C atom 0.48 eV higher, against at most 0.13 on the pure metals without spin.", "series": ["Thermal ALD on Ni(111) with H2O, in which the metal's precursor changes", "Thermal ALD on Ni(111) from Ni(CH2CHCH2)Cp, in which the co-reactant changes", "Thermal ALD from Ni(CH2CHCH2)Cp and H2O, in which the film or its face changes"], "conditions": "Ni(CH2CHCH2)Cp at 10 Pa for 2 s, then H2O at 100 Pa for 10 s, each followed by 5 s in vacuum.", "method": {"slab": "The slab was cut from the crystal at rev-vdW-DF2's lattice (a = 3.497 Å), and is 6.1 Å thick, with its lowest 50% of atoms held. It's a magnet in rev-vdW-DF2, with up to 0.7 μB on an atom, and the learned potentials that proposed its structures take no spin.", "dft": "Plane-wave PAW DFT in our DFT code. Each adsorbed fragment and each step was calculated alone on a slab about 11 to 14 Å wide. Learned potentials proposed poses and paths, and rev-vdW-DF2 gave the structures and the adsorbates' harmonic vibrations. r²SCAN+rVV10, optB88-vdW and RPBE are single points on those. optB88-vdW is close kin to rev-vdW-DF2, so their agreement shows little. RPBE has no dispersion, and can leave a molecule unbound on those structures, which acts as a false barrier to its landing, so its kinetics means little for bulky precursors.", "network": "The steps were listed by rule: the loss of each ligand, the scissions of small fragments, chosen transfers of H and of ligands, and the ways to volatile products. A step outside that list may be faster. A metal complex or silane that any of our cycles doses is taken only in the pose in which it lands, even where a step makes it on the face. Some have a form that is lower by 0.2 to about 2 eV, so such a step can be far too slow. A larger ligand breaks down only by the one or two routes that a rough search with the learned potential PET-MAD found easiest, and takes H in one order. That choice matters: for one Ru precursor, adding other cycles' carbon fragments cut the growth 7 to 600 times, and the precursor's own deposition thousands of times.", "rates": "Harmonic transition-state theory, on the adsorbates' own modes less a saddle's lowest, with those under 50 cm⁻¹ raised to that, and ideal gases with their full entropy. There's no tunnelling, and equivalent paths count once. Diffusion and a molecule's landing in its adsorbed state are assumed to have no barrier. An atom joins or leaves a solid, with no barrier, as a bare adatom. On a flat face a lone one usually lies well above the solid, so the last ligand may leave more easily at a real step or island. A metal atom can also do so with one of the face's O, as at a kink, and in a further run with one halogen. Either can give etching, which may or may not be real. Where DFT's layers of a compound film's own elements, or of Al or Zn, gather into islands, atoms also pass straight between those and the solids, which can speed etching as well as growth, though a step's values are a lone adatom's. Other atoms first have to leave theirs.", "simulation": "Our own mean-field rate equations, with 15 sites a nm² and nothing fitted to measurements, ran from the clean face for up to 100 cycles. Residues can go on building up for thousands, so even a growth that isn't marked as still changing may later fall, or stop. By-products never return, one with a metal, Si or B but no C or H leaves no faster than its vapour pressure in that functional allows (where it isn't also a reactant, and the calculated solids and 100 Pa of O2 can make it up; RPBE's is often many powers of ten above the others', and can give false etching), and the face keeps its structure. In a cycle, residues stay on top and block the face, and a solid that their chemical potentials favour is only noted. The precursor was also run by itself, on the steps that all its cycles on this face share, and once more with its metal's carbides, nitrides, oxides and phosphides free to grow and one atomic layer of the film within reach. Any carbon of its own can also become graphite, with no barrier, in a third such run, and in no other. In those three its own O, and its N except on a nitride, are crowded as its other fragments are. No other solid has a surface of its own, so the model can miss the growth of an oxide that ends a real window. The cycles ended sooner only where they repeated exactly, or were very slow to integrate. Any others are marked as still changing if their deposit varied by over 5% plus 0.005 atoms a nm² in the last 30, unless they swing. A swing's mean can depend on the time steps. Bare foreign adatoms that are under 1e-20 a site name no solid, unless the face also holds islands of them, or bare carbon chains.", "crowding": "A fragment's binding weakens as in DFT's layers of it, or of one with the same two or more atoms other than H, and steeply beyond the densest, which a small cell can make too sharp for a large ligand. Any other, and NH3, is raised by the layer's spreading pressure times its van der Waals footprint, and if it's volatile by at most its binding. Any attraction in DFT's layers is left out, unless single atoms gather into islands. A gas with a calculated vapour pressure counts as volatile above 1e-4 Pa, a sharp switch that can itself start or stop the growth. Only this cycle's own layers lend their curves, so another cycle on this face may crowd the same fragment differently. A molecule that may lie on top of the layer takes almost no room, so one that evaporates slowly can pile up past a layer. A metal complex's saddle is raised as its reactants are, and any other by the mean of its two sides. There are no hydrogen bonds between unlike species, so NH3 and H2O are hindered too much. In 5678 of our rev-vdW-DF2 calculations of a fragment or a saddle in a layer of another, made after this rule was chosen, the mean rise was 0.52 eV, and 0.80 eV by this rule, whose mean error was 0.50 eV (77% of the rises' mean size). 40% of those layers were of O, CO, Cl or F, and 75% on pure metals. A full layer can jam, since a step's products need their whole size in it, which can give a false lack of growth. Growth can be very sensitive to those sizes: making one residue 7% smaller cut one cycle's a hundredfold, and giving fragments that differ only in H their own sizes, in place of one, moved some onsets by over 200 K, in several functionals alike. The model also assumes that H crowds only H, that bare metal atoms crowd only each other, that a co-reactant's own O, N, halogen, Si, B, Al or Zn species crowd only each other (but for O beside a halide or oxide precursor), and that all the rest crowd each other. In DFT's layers those groups do crowd each other. The assumption stands in for a real layer's defects and for reactions on top of it, so the groups' amounts can add up to more than a real face holds. One further run has a single group. Where a layer was calculated in two cells, and its lone fragment binds more strongly in the wider one than in the narrower, that gain is left out, as is any smaller repulsion."}, "checks_against_measurements": ["This model missed our pass mark against published processes (70% of each outcome right, and temperatures within 50 K, better than guessing their median and 75% in order). So did an earlier version, whose cases guided its changes. It ran at its own doses, on flat faces, and is fitted to no case, but wasn't built blind to any. Growth counted, self-limited or not, at any temperature that the paper tried, unless one foreign solid stayed favoured. The figures are rev-vdW-DF2's. Its new cases are too few for a pass. Of 6 processes that grew the metal, it grew it in 3, but all of those are just old cases with one more dose. In 6 that grew an oxide or a nitride, it grew no metal, but nothing else either. For 7 precursors, its temperatures of decomposition were a mean 219 K from the published ones (42% of the absolute temperature; +162 K with its sign), or 120 K (23%; +40 K) if their carbon can become graphite, against 85 K for guessing their median. Many of the published ones are only upper bounds, and one is disputed. On the old cases, which are no test of the changes, it grew the metal in 19 of the 24 that did (RPBE in 4, and rev-vdW-DF2 in 2 if every adsorbate crowds every other), and wrongly in 3 of the 11 that didn't. It was off by 78 K (16%; +58 K) in 18 lowest reported temperatures of growth, against 47 K for guessing, and by 267 K (50%; +255 K) in 8 of decomposition, or 126 K (24%; +37 K) with graphite, against 86 K. Temperatures outside 50 to 650 °C count as those ends, and without graphite 9 of the 15 precursors didn't decompose below 650 °C. Most of the processes that grew the metal burn the ligands of Ru, Rh or Ir, and none confirms the model's growth from a chloride, or of a silicide or an aluminide.", "The model also missed our pass mark on published processes for Co, Cu, Ni, Pt, W and four nitrides, with no silicide or aluminide among them. They were listed beforehand, but the model was then changed after runs on closely related cycles, and a few weren't calculated. In rev-vdW-DF2 it grew the metal in 13 of 15 that did (7 if every adsorbate crowds every other, and 4 in RPBE), though two of those were only a Cu precursor's own decomposition. The count stayed at 13 until more of nitrogen's steps were added, which made it 14, but that came after these results had been seen, so the gain is no test. It grew the metal in just 2 of 12 more that had been set aside as poorer tests. It grew a conducting nitride in 2 of 10 that did, and only from 450 °C. Of 28 that gave an oxide, another nitride or nothing, it wrongly grew the conductor in 11 (4 with that crowding), and nothing in 14. With O₂ or O₃ as the only co-reactant, all 12 processes of Co, Cu, Ni and W really gave oxides, but it gave the metal in 7. It was off by a mean 122 K (23% of the absolute temperature; +89 K with its sign) in 11 lowest reported temperatures of growth, most of all on the nitrides, against 79 K for guessing their median. In 11 temperatures of decomposition, many only bounds and none on Cu or Ni, it was off by 264 K (51%; +264 K), or 135 K (26%; +84 K) with graphite, against 66 K. Those figures count as 650 °C the 2 that didn't grow below that, and the 7 that didn't decompose (1 with graphite).", "Against the tabulated enthalpies of 26 whole reactions of 12 precursors (halides, carbonyls and RuO₄), for each molecule of precursor, the mean absolute error was 1.57 eV (47% of the mean size) in rev-vdW-DF2, 1.59 (47%) in r²SCAN+rVV10, 1.94 (57%) in optB88-vdW and 1.76 (52%) in RPBE. Every one was too far uphill in every method, so the methods' spread doesn't show this error. VASP repeated three of them in all but RPBE, and was a further 0.05 to 0.36 eV uphill (2% to 13% of the error). In rev-vdW-DF2, 93 differences between them of over 0.3 eV (5.1 on average) were 15% off, and 95% had the right sign. So rev-vdW-DF2 missed our pass mark (0.5 eV and 15%). For 3 that burn two precursors' ligands, the mean absolute error was 5.53 eV (8.9% of the mean size) in rev-vdW-DF2, 4.46 (7.1%) in r²SCAN+rVV10, 5.67 (9.1%) in optB88-vdW and 4.88 (7.8%) in RPBE. So rev-vdW-DF2 missed our pass mark (the same).", "Against 15 barriers of small molecules on Ru, Rh, Ir and NiAl, derived from measurements (three are those of functionals that match molecular beams, one of them RPBE), the mean absolute error was 0.41 eV (46% of the mean size) in rev-vdW-DF2, 0.50 (55%) in r²SCAN+rVV10, 0.35 (39%) in optB88-vdW and 0.16 (18%) in RPBE. On average rev-vdW-DF2 put the 7 from the gas 0.56 eV (77%) too low, the 5 splittings on the surface 0.29 eV (31%) too low and the 3 recombinations 0.28 eV (22%) too high. In rev-vdW-DF2, 29 differences between them of over 0.2 eV (0.87 on average) were 58% off, and 86% had the right sign. So rev-vdW-DF2 missed our pass mark (0.2 eV and 25%, with differences under 50% off and 85% right in sign). RPBE met it. Trends between faces are barely tested. No measured case had a halogen, a precursor or a large ligand, or was on Mo or a silicide.", "Against 9 binding energies of H, O and small molecules on Ru, Rh and Ir, derived from measurements, the mean absolute error was 0.33 eV (29% of the mean size) in rev-vdW-DF2, 0.49 (43%) in r²SCAN+rVV10, 0.33 (29%) in optB88-vdW and 0.29 (25%) in RPBE. In rev-vdW-DF2, all of them were too strong. RPBE's error is mostly that of NH₃ and two alkanes, which it binds too weakly or not at all. In rev-vdW-DF2, 7 differences between them of over 0.2 eV (0.61 on average) were 25% off, and 100% had the right sign. So rev-vdW-DF2 missed our pass mark (0.2 eV and 25%, with differences under 50% off and 85% right in sign). Trends between faces are barely tested. No measured case had a halogen, a precursor or a large ligand, or was on Mo or a compound."], "this_network": {"fragments": 77, "steps": {"with a saddle": 107, "with no saddle on their lowest proposed path": 1, "with an estimated top": 3}, "layers": 13}, "how_steps_are_given": "Each functional's list is the reaction energy and the barrier (electronic, in eV), and log10 of the rate constant per second at 200, 300 and 400 °C. All are for the bare face, and count from reactants that lie apart, so crowding changes them. A rate is the constant times each reactant's coverage, and a landing's is for one site at its dose's pressure. The bonds and the prefactor are rev-vdW-DF2's, and the prefactor goes with the electronic barrier at 300 °C. The lists of fastest steps rank only scissions, chosen transfers and desorption, and not additions or most other reverse steps, which may be faster.", "cycle": {"simulation": "rev-vdW-DF2's at 350 °C", "outcome": "self-limited growth", "its last cycle's balance for each Ni atom, to two figures, without traces but with side reactions, which an endless supply of gas can make huge": "Ni(CH2CHCH2)Cp(g) + 15 H2O(g) → Ni(s) + 6.8 CO2(g) + 1.2 CO(g) + 20 H2(g)", "route": "One closed route along that cycle's net flows, for one unit of Ni. Others run beside it, so its net reaction needn't be the balance.", "net": {"reaction": "Ni(CH2CHCH2)Cp(g) + 16 H2O(g) → Ni(s) + 8 CO2(g) + 21 H2(g)", "electronic energy, and free energy at 200, 300 and 400 °C with each gas at 1 bar, in eV": {"rev-vdW-DF2": [6.06, -3.46, -4.69, -5.97], "r²SCAN+rVV10": [7.69, -1.82, -3.05, -4.34], "optB88-vdW": [5.17, -4.34, -5.57, -6.85], "RPBE": [5.52, -3.99, -5.22, -6.51]}, "agreement": "The functionals agree on the sign at 300 °C, where they differ by up to 2.52 eV, or 54% of its mean size.", "by_other_methods": {"about": "Enthalpy at 298 K, partly from measurement. The gases and the solid's free atoms are in each method, in Gaussians, with rev-vdW-DF2's vibrations. The atoms condense by their elements' measured enthalpies of sublimation (CRC Handbook, 2000), and a compound forms from its elements in rev-vdW-DF2. It has no spin–orbit coupling, whose lowering of a heavy atom would put deposition further downhill. No rate or simulation uses it. Against the tabulated enthalpies of 12 reductions of gaseous halides and oxides by H₂, the mean absolute error was 0.46 eV (20% of the mean size) in ωB97M-V, 0.55 (23%) in ωB97M(2) and 0.35 (15%) in CCSD(T). So ωB97M-V missed our pass mark (0.5 eV and 15%). On the 26 reactions by which the slabs' methods were checked, the mean absolute error was 0.72 eV (21% of the mean size) in ωB97M-V, 0.85 (25%) in ωB97M(2) and 0.32 (9.4%) in CCSD(T). On the 3 that burn ligands, the mean absolute error was 1.68 eV (2.7% of the mean size) in ωB97M-V, 1.68 (2.7%) in ωB97M(2) and 0.32 (2.1%) in CCSD(T) (on the 1 that gave a value). No scored case had Rh or Ir. The double hybrid ωB97M(2) can break down on Ni and Co complexes: it gives 4.0 eV for Ni(CO)4 → Ni + 4 CO, over twice CCSD(T)'s 1.9. No scored case had Co.", "enthalpy_at_25_°C_eV": {"CCSD(T)": 5.88, "ωB97M-V": 4.85, "ωB97M(2)": 6.18}}}, "doses": [{"dose": "Ni(CH2CHCH2)Cp", "sum": "Ni(CH2CHCH2)Cp(g) → Ni(s) + 2 CCHCHC* + 3 H2(g)", "steps": [{"step": "Ni(CH2CHCH2)Cp(g) → Ni(CH2CHCH2)(Cp)*", "rev-vdW-DF2": [-1.08, 0.0, 3.8, 3.8, 3.7], "r²SCAN+rVV10": [-1.18, 0.0, 3.8, 3.8, 3.7], "optB88-vdW": [-1.03, 0.0, 3.8, 3.8, 3.7], "RPBE": [0.55, 0.55, -6.0, -4.9, -4.1]}, {"step": "Ni(CH2CHCH2)(Cp)* → Ni(cyclo[CCHCHCHCH])(CH2CHCH2)* + H*", "rev-vdW-DF2": [-1.73, 0.55, 8.1, 9.0, 9.6], "r²SCAN+rVV10": [-1.84, 0.5, 8.6, 9.3, 9.9], "optB88-vdW": [-1.71, 0.53, 8.3, 9.1, 9.7], "RPBE": [-1.18, 0.42, 9.5, 10.1, 10.6], "bonds_at_the_saddle": "C–H 1.65 Å", "log10_prefactor": 13.8}, {"step": "Ni(cyclo[CCHCHCHCH])(CH2CHCH2)* → Ni(CH2CHCH2)* + cyclo[CCHCHCHCH]*", "note": "Its lowest proposed path only rose, with no saddle, so the barrier is a lower bound for that path.", "rev-vdW-DF2": [0.91, 0.91, 4.4, 6.0, 7.1], "r²SCAN+rVV10": [1.04, 1.04, 3.0, 5.0, 6.4], "optB88-vdW": [0.88, 0.88, 4.7, 6.4, 7.4], "RPBE": [0.62, 0.69, 6.1, 7.3, 8.2], "log10_prefactor": 14.0}, {"step": "cyclo[CCHCHCHCH]* → CHCHCHCHC*", "rev-vdW-DF2": [-0.25, 0.58, 7.0, 8.0, 8.7], "r²SCAN+rVV10": [-0.37, 0.61, 6.7, 7.7, 8.5], "optB88-vdW": [-0.23, 0.65, 6.2, 7.4, 8.2], "RPBE": [-0.17, 0.7, 5.7, 6.9, 7.8], "bonds_at_the_saddle": "C–C 1.92 Å", "log10_prefactor": 13.1}, {"step": "CHCHCHCHC* → CHCCHCHC* + H*", "rev-vdW-DF2": [-0.28, 0.75, 6.7, 7.9, 8.8], "r²SCAN+rVV10": [-0.09, 0.98, 4.2, 5.9, 7.0], "optB88-vdW": [-0.24, 0.76, 6.6, 7.8, 8.6], "RPBE": [-0.29, 0.72, 7.0, 8.2, 9.0], "bonds_at_the_saddle": "C–H 1.52 Å", "log10_prefactor": 14.5}, {"step": "CHCCHCHC* → CCHCHC* + CH*", "rev-vdW-DF2": [0.39, 1.11, 1.4, 3.4, 4.8], "r²SCAN+rVV10": [0.41, 1.06, 1.9, 3.8, 5.2], "optB88-vdW": [0.43, 1.18, 0.7, 2.8, 4.3], "RPBE": [0.55, 1.32, -0.8, 1.6, 3.3], "bonds_at_the_saddle": "C–C 1.93 Å", "log10_prefactor": 13.2}, {"step": "Ni(CH2CHCH2)* → Ni* + CH2CHCH2*", "rev-vdW-DF2": [0.11, 0.42, 7.8, 8.5, 9.0], "r²SCAN+rVV10": [-0.05, 0.32, 8.9, 9.4, 9.8], "optB88-vdW": [0.26, 0.46, 7.4, 8.1, 8.7], "RPBE": [0.72, 0.9, 2.7, 4.3, 5.4], "bonds_at_the_saddle": "Ni–C 2.65 Å", "log10_prefactor": 12.2}, {"step": "CH2CHCH2* → CH2CHCH* + H*", "rev-vdW-DF2": [0.0, 0.55, 8.3, 9.1, 9.7], "r²SCAN+rVV10": [0.01, 0.59, 7.9, 8.8, 9.4], "optB88-vdW": [0.04, 0.6, 7.8, 8.7, 9.4], "RPBE": [0.07, 0.62, 7.5, 8.5, 9.2], "bonds_at_the_saddle": "C–H 1.75 Å", "log10_prefactor": 14.0}, {"step": "CH2CHCH* → CHCHCH* + H*", "rev-vdW-DF2": [-0.13, 0.45, 9.5, 10.1, 10.6], "r²SCAN+rVV10": [-0.06, 0.5, 8.9, 9.7, 10.3], "optB88-vdW": [-0.11, 0.49, 9.0, 9.8, 10.3], "RPBE": [-0.05, 0.51, 8.8, 9.6, 10.2], "bonds_at_the_saddle": "C–H 1.70 Å", "log10_prefactor": 14.1}, {"step": "CHCHCH* → C2H2* + CH*", "rev-vdW-DF2": [-0.28, 0.75, 5.2, 6.6, 7.6], "r²SCAN+rVV10": [-0.17, 0.81, 4.7, 6.1, 7.1], "optB88-vdW": [-0.23, 0.83, 4.5, 6.0, 7.0], "RPBE": [-0.25, 0.81, 4.7, 6.1, 7.2], "bonds_at_the_saddle": "C–C 1.98 Å", "log10_prefactor": 13.2}, {"step": "2 CH* → C2H2*", "rev-vdW-DF2": [-0.32, 0.75, 5.0, 6.5, 7.4], "r²SCAN+rVV10": [-0.52, 0.66, 6.0, 7.3, 8.1], "optB88-vdW": [-0.28, 0.78, 4.6, 6.1, 7.2], "RPBE": [-0.31, 0.78, 4.7, 6.2, 7.2], "bonds_at_the_saddle": "C–C 1.90 Å", "log10_prefactor": 13.0}, {"step": "C2H2* → CHC* + H*", "times": "2", "rev-vdW-DF2": [0.31, 1.13, 2.9, 4.8, 6.1], "r²SCAN+rVV10": [0.29, 1.13, 2.9, 4.8, 6.2], "optB88-vdW": [0.34, 1.17, 2.4, 4.4, 5.8], "RPBE": [0.39, 1.24, 1.7, 3.9, 5.3], "bonds_at_the_saddle": "C–H 1.77 Å", "log10_prefactor": 14.7}, {"step": "2 CHC* → CCHCHC*", "rev-vdW-DF2": [-0.29, 1.1, 1.1, 3.2, 4.6], "r²SCAN+rVV10": [-0.21, 1.11, 1.0, 3.1, 4.5], "optB88-vdW": [-0.34, 1.11, 1.0, 3.1, 4.6], "RPBE": [-0.37, 1.12, 0.9, 3.0, 4.5], "bonds_at_the_saddle": "C–C 1.98 Å", "log10_prefactor": 12.8}, {"step": "2 H* → H2*, with no saddle by assumption", "times": "3", "note": "Many starts of H2* fell apart as they relaxed on the learned potential PET-MAD, so the simulation lets it split and rejoin with no saddle, beside any path that has one. DFT didn't test that.", "reaction_energy_eV": {"rev-vdW-DF2": 0.82, "r²SCAN+rVV10": 0.85, "optB88-vdW": 0.79, "RPBE": 0.76}}, {"step": "H2* → H2(g)", "times": "3", "rev-vdW-DF2": [0.26, 0.26, 11.8, 12.2, 12.4], "r²SCAN+rVV10": [0.35, 0.35, 10.9, 11.4, 11.7], "optB88-vdW": [0.2, 0.2, 12.5, 12.7, 12.9], "RPBE": [0.0, 0.0, 13.0, 13.1, 13.1], "log10_prefactor": 14.4}, {"step": "Ni* → Ni(s)", "reaction_energy_eV": {"rev-vdW-DF2": -1.17, "r²SCAN+rVV10": -1.26, "optB88-vdW": -1.11, "RPBE": -1.05}}]}, {"dose": "H2O", "sum": "2 CCHCHC* + 16 H2O(g) → 8 CO2(g) + 18 H2(g)", "steps": [{"step": "CCHCHC* → 2 CHC*", "times": "2", "rev-vdW-DF2": [0.29, 1.38, -0.5, 2.0, 3.8], "r²SCAN+rVV10": [0.21, 1.32, 0.2, 2.5, 4.2], "optB88-vdW": [0.34, 1.45, -1.2, 1.4, 3.3], "RPBE": [0.37, 1.49, -1.6, 1.1, 3.0], "bonds_at_the_saddle": "C–C 1.98 Å", "log10_prefactor": 14.2}, {"step": "H2O(g) → H2O*", "times": "16", "rev-vdW-DF2": [-0.44, 0.0, 5.3, 5.2, 5.2], "r²SCAN+rVV10": [-0.59, 0.0, 5.3, 5.2, 5.2], "optB88-vdW": [-0.46, 0.0, 5.3, 5.2, 5.2], "RPBE": [-0.05, 0.0, 3.5, 3.6, 3.8]}, {"step": "CO2* → CO2(g)", "times": "8", "rev-vdW-DF2": [0.15, 0.15, 12.5, 12.6, 12.7], "r²SCAN+rVV10": [0.22, 0.22, 11.8, 12.0, 12.2], "optB88-vdW": [0.21, 0.21, 11.9, 12.1, 12.3], "RPBE": [-0.08, 0.0, 13.0, 13.1, 13.1], "log10_prefactor": 14.0}, {"step": "C2H2* → 2 CH*", "times": "4", "rev-vdW-DF2": [0.32, 1.07, 2.0, 4.0, 5.3], "r²SCAN+rVV10": [0.52, 1.18, 0.8, 2.9, 4.4], "optB88-vdW": [0.28, 1.07, 2.0, 4.0, 5.3], "RPBE": [0.31, 1.09, 1.8, 3.8, 5.2], "bonds_at_the_saddle": "C–C 1.90 Å", "log10_prefactor": 13.3}, {"step": "HCO* → CO* + H*", "times": "8", "rev-vdW-DF2": [-1.26, 0.21, 11.3, 11.7, 11.9], "r²SCAN+rVV10": [-1.22, 0.16, 11.8, 12.1, 12.2], "optB88-vdW": [-1.21, 0.25, 10.9, 11.3, 11.6], "RPBE": [-1.31, 0.22, 11.2, 11.6, 11.8], "bonds_at_the_saddle": "C–H 1.17 Å", "log10_prefactor": 13.5}, {"step": "CHC* + H* → C2H2*", "times": "4", "rev-vdW-DF2": [-0.31, 0.82, 5.1, 6.6, 7.7], "r²SCAN+rVV10": [-0.29, 0.84, 4.9, 6.5, 7.6], "optB88-vdW": [-0.34, 0.83, 4.9, 6.5, 7.6], "RPBE": [-0.39, 0.85, 4.8, 6.3, 7.5], "bonds_at_the_saddle": "C–H 1.77 Å", "log10_prefactor": 13.8}, {"step": "2 H* → H2*, with no saddle by assumption", "times": "18", "values": "as above"}, {"step": "H2* → H2(g)", "times": "18", "values": "as above"}, {"step": "CO* + O* → CO2*", "times": "8", "rev-vdW-DF2": [1.13, 1.62, -3.8, -0.8, 1.4], "r²SCAN+rVV10": [1.22, 1.52, -2.7, 0.1, 2.1], "optB88-vdW": [1.07, 1.62, -3.7, -0.7, 1.4], "RPBE": [0.49, 1.59, -3.4, -0.5, 1.6], "bonds_at_the_saddle": "O–C 1.59 Å", "log10_prefactor": 13.5}, {"step": "H2O* + O* → 2 OH*", "times": "16", "rev-vdW-DF2": [-0.25, 0.35, 8.7, 9.2, 9.6], "r²SCAN+rVV10": [-0.7, 0.13, 11.0, 11.1, 11.2], "optB88-vdW": [-0.26, 0.33, 8.9, 9.4, 9.8], "RPBE": [0.01, 0.45, 7.6, 8.3, 8.8], "bonds_at_the_saddle": "O–H 1.65 Å, H–O 1.02 Å", "log10_prefactor": 12.3}, {"step": "OH* → H* + O*", "times": "32", "rev-vdW-DF2": [-0.22, 1.03, 4.0, 5.6, 6.8], "r²SCAN+rVV10": [-0.03, 1.27, 1.5, 3.6, 5.0], "optB88-vdW": [-0.19, 1.09, 3.4, 5.1, 6.3], "RPBE": [-0.18, 1.05, 3.9, 5.5, 6.7], "bonds_at_the_saddle": "O–H 1.32 Å", "log10_prefactor": 14.7}, {"step": "CH* + O* → HCO*", "times": "8", "rev-vdW-DF2": [0.52, 1.46, -2.2, 0.5, 2.4], "r²SCAN+rVV10": [0.6, 1.5, -2.7, 0.2, 2.1], "optB88-vdW": [0.49, 1.47, -2.3, 0.4, 2.4], "RPBE": [0.38, 1.47, -2.3, 0.5, 2.4], "bonds_at_the_saddle": "C–O 1.78 Å", "log10_prefactor": 13.4}]}]}, "competing_reactions": {"fastest_steps_of_each_reactant_and_ligand": {"Ni(CH2CHCH2)(Cp)*": [{"step": "Ni(CH2CHCH2)(Cp)* → Ni(cyclo[CCHCHCHCH])(CH2CHCH2)* + H*", "values": "as above"}, {"step": "Ni(CH2CHCH2)(Cp)* → Ni(CH2CHCH2)* + (Cp)*", "rev-vdW-DF2": [-1.5, 8.1, 8.8, 9.3], "r²SCAN+rVV10": [-1.48, 0.52, 7.5, 8.3, 8.9], "optB88-vdW": [-1.55, 0.48, 8.0, 8.7, 9.2], "RPBE": [-1.3, 0.77, 4.9, 6.1, 7.0], "bonds_at_the_saddle": "Ni–C 1.99 Å", "log10_prefactor": 12.9}, {"step": "Ni(CH2CHCH2)(Cp)* → Ni(CH2CHCH)(Cp)* + H*", "rev-vdW-DF2": [-1.61, 0.55, 7.8, 8.6, 9.2], "r²SCAN+rVV10": [-1.85, 0.51, 8.2, 8.9, 9.5], "optB88-vdW": [-1.55, 0.55, 7.8, 8.6, 9.2], "RPBE": [-1.2, 0.4, 9.4, 9.9, 10.3], "bonds_at_the_saddle": "C–H 1.50 Å", "log10_prefactor": 13.4}, {"step": "Ni(CH2CHCH2)(Cp)* → Ni(CH2CHCH2)Cp(g)", "rev-vdW-DF2": [1.08, 1.08, 5.5, 7.4, 8.8], "r²SCAN+rVV10": [1.18, 1.18, 4.4, 6.5, 8.0], "optB88-vdW": [1.03, 1.03, 6.1, 7.9, 9.1], "RPBE": [-0.55, 0.0, 13.0, 13.1, 13.1], "log10_prefactor": 16.9}], "H2O*": [{"step": "H2O* → H2O(g)", "rev-vdW-DF2": [0.44, 0.44, 10.6, 11.2, 11.6], "r²SCAN+rVV10": [0.59, 0.59, 9.0, 9.9, 10.5], "optB88-vdW": [0.46, 0.46, 10.4, 11.0, 11.5], "RPBE": [0.05, 0.05, 13.0, 13.1, 13.1], "log10_prefactor": 15.1}, {"step": "H2O* + O* → 2 OH*", "values": "as above"}, {"step": "H2O* → OH* + H*", "rev-vdW-DF2": [0.92, 4.2, 5.6, 6.5], "r²SCAN+rVV10": [-0.73, 1.0, 3.4, 4.9, 6.0], "optB88-vdW": [-0.45, 0.95, 4.0, 5.4, 6.4], "RPBE": [-0.17, 1.01, 3.3, 4.8, 5.9], "bonds_at_the_saddle": "O–H 1.53 Å", "log10_prefactor": 13.7}], "CH2CHCH2*": [{"step": "CH2CHCH2* → CH2CHCH* + H*", "values": "as above"}], "(Cp)*": [{"step": "(Cp)* → CHCHCHCHCH*", "rev-vdW-DF2": [0.52, 0.9, 3.6, 5.2, 6.3], "r²SCAN+rVV10": [0.49, 0.91, 3.6, 5.1, 6.3], "optB88-vdW": [0.61, 0.97, 2.9, 4.6, 5.8], "RPBE": [0.7, 1.02, 2.4, 4.2, 5.4], "bonds_at_the_saddle": "C–C 2.04 Å", "log10_prefactor": 13.2}, {"step": "(Cp)* → cyclo[CCHCHCHCH]* + H*", "rev-vdW-DF2": [0.67, 1.19, 2.2, 4.2, 5.6], "r²SCAN+rVV10": [0.68, 1.25, 1.6, 3.7, 5.1], "optB88-vdW": [0.72, 1.24, 1.6, 3.7, 5.2], "RPBE": [0.74, 1.28, 1.2, 3.4, 4.9], "bonds_at_the_saddle": "C–H 1.89 Å", "log10_prefactor": 14.7}]}, "the_precursor_alone": {"about": "One dose and purge of the precursor on the clean face at 400 °C, in rev-vdW-DF2's simulation.", "gases_given_off_less_taken_up_per_nm2": {"H2(g)": 6.8, "Ni(CH2CHCH2)Cp(g)": -2.2, "C2H2(g)": 0.0097}, "left_on_each_nm2": {"CCHCHC*": 2.3, "CCHCCHC*": 0.99, "CHCCHC*": 0.78}, "one_of_its_routes": "Ni(CH2CHCH2)Cp(g) → Ni(s) + 2 CCHCHC* + 3 H2(g)", "steps": [{"step": "Ni(CH2CHCH2)Cp(g) → Ni(CH2CHCH2)(Cp)*", "values": "as above"}, {"step": "Ni(CH2CHCH2)(Cp)* → Ni(cyclo[CCHCHCHCH])(CH2CHCH2)* + H*", "values": "as above"}, {"step": "Ni(cyclo[CCHCHCHCH])(CH2CHCH2)* → Ni(CH2CHCH2)* + cyclo[CCHCHCHCH]*", "values": "as above"}, {"step": "cyclo[CCHCHCHCH]* → CHCHCHCHC*", "values": "as above"}, {"step": "CHCHCHCHC* → CHCCHCHC* + H*", "values": "as above"}, {"step": "CHCCHCHC* → CCHCHC* + CH*", "values": "as above"}, {"step": "Ni(CH2CHCH2)* → Ni* + CH2CHCH2*", "values": "as above"}, {"step": "CH2CHCH2* → CH2CHCH* + H*", "values": "as above"}, {"step": "CH2CHCH* → CHCHCH* + H*", "values": "as above"}, {"step": "CHCHCH* → C2H2* + CH*", "values": "as above"}, {"step": "2 CH* → C2H2*", "values": "as above"}, {"step": "C2H2* → CHC* + H*", "times": "2", "values": "as above"}, {"step": "2 CHC* → CCHCHC*", "values": "as above"}, {"step": "2 H* → H2*, with no saddle by assumption", "times": "3", "values": "as above"}, {"step": "H2* → H2(g)", "times": "3", "values": "as above"}, {"step": "Ni* → Ni(s)", "values": "as above"}]}, "by_thermodynamics": {"about": "Each reactant's most favourable overall reaction by itself or with the film, whatever its rate, among the calculated solids and this network's gases, by rev-vdW-DF2's free energy at 300 °C.", "Ni(CH2CHCH2)Cp": {"reaction": "Ni(CH2CHCH2)Cp(g) → Ni(s) + 11/2 C(s) + 5/2 CH4(g)", "electronic energy, and free energy at 200, 300 and 400 °C with each gas at 1 bar, in eV": {"rev-vdW-DF2": [-4.39, -5.11, -5.25, -5.38], "r²SCAN+rVV10": [-4.53, -5.25, -5.39, -5.52], "optB88-vdW": [-4.5, -5.22, -5.36, -5.49], "RPBE": [-3.59, -4.31, -4.45, -4.57]}, "agreement": "The functionals agree on the sign at 300 °C, where they differ by up to 0.94 eV, or 18% of its mean size."}, "H2O": "none"}, "decomposition_in_the_gas": {"method": "Single points in Gaussian bases in our DFT code, on PBE0-D3(BJ) structures, for the single steps that a search with the learned potential OrbMol-v2 found likeliest. Saddles have transition-state theory's rates, and bonds that break without one a ceiling, from rejoining at every collision. The rates are for 10 Pa of the vapour in 100 Pa of N2, and are forward ones alone, so less is lost where the products rejoin. Surfaces, chains and routes of several steps aren't counted, and can be far faster. Against 5 measured rates of silanes' and aluminium alkyls' eliminations at high pressure, the rates were off by a mean factor of 18.1 in ωB97M-V, 19.8 in PBE0-D3(BJ) and 86.0 in r²SCAN-D4. As free-energy barriers, in ωB97M-V, 8 differences between them of over 0.2 eV (0.68 on average) were 29% off, and 100% had the right sign. So ωB97M-V missed our pass mark (tenfold, with differences under 50% off and 85% right in sign). No transition metal's rate was checked, nor the slowing at low pressure. These rates aren't in the simulation.", "Ni(CH2CHCH2)Cp": {"fastest_at_400_°C": "Ni(CH2CHCH2)Cp → NiHCp + CH2CCH2", "doubts": ["Some of these results are doubtful; see the notes after them."], "log10 of a ceiling on the calculated channels' forward rate per second at 200, 300 and 400 °C": {"ωB97M-V": [-7.3, -2.6, 0.7], "PBE0-D3(BJ)": [-8.6, -3.6, -0.2], "r²SCAN-D4": [-12.4, -6.8, -2.9], "ωB97M(2)": [-23.1, -15.6, -10.4], "CCSD(T)": [-15.0, -8.9, -4.7]}, "notes_on_the_results": {"doubts": ["The fastest channel, Ni(CH2CHCH2)Cp → NiHCp + CH2CCH2, needs a change of spin, so its real rate may be lower by many powers of ten.", "ωB97M-V's energy of Ni(CH2CHCH2)Cp → NiHCp + CH2CCH2 is 70 kJ/mol below CCSD(T)'s 337 (both electronic), so the main value is unsure.", "The energy of Ni(CH2CHCH2)Cp → NiHCp + CH2CCH2 by ωB97M(2) lies 97 kJ/mol outside the other functionals' 267 to 313 (all electronic). Either side may be wrong."]}}, "H2O": {"fastest_at_400_°C": "H2O → OH + H", "log10 of a ceiling on the calculated channels' forward rate per second at 200, 300 and 400 °C": {"ωB97M-V": [-45.4, -36.0, -29.4], "PBE0-D3(BJ)": [-44.1, -35.0, -28.5], "r²SCAN-D4": [-44.1, -34.9, -28.5], "ωB97M(2)": [-45.7, -36.3, -29.6], "CCSD(T)": [-45.7, -36.3, -29.6]}}}}, "simulated_growth": {"about": "Simulated every 25 °C. Growth is the metal's atoms a nm² in the last cycle, and counts from 0.15. It's unlimited, as in chemical vapour deposition, if it's over 30 or if a dose of the precursor by itself still deposits over a quarter as much after 200 to 1,900 s of it, on the shared steps, which lack any traps or routes that this cycle's add. That deposit may then still be changing, by tenfold or more. What one reactant deposits otherwise is named at about that share, and etching is a net loss of the metal. Such rates assume an endless supply of gas. Self-limited growth needn't be saturated, since the cycle may clear the residues that stop a reactant by itself. A window is where growth is self-limited, the metal's share of the deposit is within 9 at.% of the film's, the precursor doesn't go on depositing with its residues, and no foreign solid is named. One is named only if it's favoured at the end of every dose (in unlimited growth, of the precursor's), among the elements and the incomplete set of compounds, nearly all binary, that were calculated. The face also has to hold over one atom a nm² of each of its foreign elements, even if only in whole ligands, so a solid may be favoured within a window too. Of several, the one that gains most for each of its atoms is named, though another may be more stable. All four functionals put every checked deposition from a halide, a carbonyl or RuO4 too far uphill, by about half of its enthalpy's mean size, so a lack of growth, or etching, may be false even where they agree.", "doubt": "With no Hubbard U, rev-vdW-DF2 forms NiO from its elements with a static energy of -1.50 eV, 40% less in size than r²SCAN+rVV10's -2.51, so it may miss an oxide. The precursor's carbon has no sink in the model's main runs, so any that stays shuts the face, and limits the growth by assumption. A lack of deposition by the precursor alone, or a window's upper end, is therefore no sign that it's stable. In the other limit, if its carbon can also become graphite with no barrier, which may be too easy, the precursor alone first goes on depositing at 300 °C in rev-vdW-DF2. Only bare C atoms and chains become graphite, so any other fragments can jam the face, and delay that by over 100 K. Whether rev-vdW-DF2 has a window rests on which adsorbates are assumed to crowd each other.", "rev-vdW-DF2": {"°C": [100, 150, 200, 250, 300, 350, 400], "Ni in a cycle": [0, 0, 0, 0.29, 2.3, 2.4, 2.6], "Ni from the precursor alone, with no sink for its carbon": [0, 0, 0, 0, 0, 0, 0], "Ni from the precursor alone, if its residues can form solids, and its carbon graphite, with no barrier": [0, 0, 0, 0, 3.8, 17, 400], "C left in broken ligands by its first dose": [12, 14, 16, 17, 17, 17, 17], "at_225_°C_where_the_cycles_give_no_growth": {"left_on_each_nm2": {"O*": 9.4, "CHCCHC*": 2.2, "CCHCHC*": 2.0, "CCHCCHC*": 0.15}, "most_limiting_step": "CCHCHC* → 2 CHC*, in the dose and purge of H2O. Its barrier on the bare face is 1.38 eV. Made ten times faster both ways, it raises the growth a few cycles later from 0.00054 to 0.00085, the most of 4 tried that pile up no residue. Over the last 20 of 200 more cycles the mean growth is 0.00079 with that haste, and 4.9e-05 without."}}, "r²SCAN+rVV10": {"°C": [100, 150, 200, 250, 300, 350, 400], "Ni in a cycle": [0, 0, 0, 0.075, 2.2, 2.3, 2.4], "Ni from the precursor alone, with no sink for its carbon": [0, 0, 0.013, 0, 0, 0, 0], "Ni from the precursor alone, if its residues can form solids, and its carbon graphite, with no barrier": [0, 0, 0.021, 2.8, 9.4, 28, 540], "C left in broken ligands by its first dose": [11, 12, 13, 17, 18, 18, 18], "at_250_°C_where_the_cycles_give_no_growth": {"left_on_each_nm2": {"O*": 6.8, "CHCCHC*": 3.2, "CCHCCHC*": 0.56, "CCHCHC*": 0.22}, "most_limiting_step": "CH* + O* → HCO*, in the dose and purge of H2O. Its barrier on the bare face is 1.50 eV. Made ten times faster both ways, it raises the growth a few cycles later from 0.074 to 2.1, the most of 37 tried that pile up no residue. Over the last 20 of 200 more cycles the mean growth is 2.1 with that haste, and 0.035 without."}}, "optB88-vdW": {"°C": [100, 150, 200, 250, 300, 350, 400], "Ni in a cycle": [0, 0, 0, 0.29, 2.3, 2.5, 2.6], "Ni from the precursor alone, with no sink for its carbon": [0, 0.0061, 0, 0, 0, 0, 0], "Ni from the precursor alone, if its residues can form solids, and its carbon graphite, with no barrier": [0, 0.0061, 0, 0, 2.7, 14, 260], "C left in broken ligands by its first dose": [12, 13, 16, 16, 17, 17, 17], "at_225_°C_where_the_cycles_give_no_growth": {"left_on_each_nm2": {"O*": 9.4, "CCHCHC*": 2.9, "CHCCHC*": 0.85, "CCHCCHC*": 0.52}, "most_limiting_step": "The face is still slowly filling with C, of which the doses remove less than they bring."}}, "RPBE": {"outcomes": {"50 to 650 °C": "no growth of Ni"}, "°C": [100, 150, 200, 250, 300, 350, 400], "Ni in a cycle": [0, 0, 0, 0, 0, 0, 0], "Ni from the precursor alone, with no sink for its carbon": [0, 0, 0, 0, 0, 0, 0], "Ni from the precursor alone, if its residues can form solids, and its carbon graphite, with no barrier": [0, 0, 0, 0, 0, 0, 0], "C left in broken ligands by its first dose": [0, 0, 0, 0, 0, 0, 0], "at_400_°C_where_the_cycles_give_no_growth": {"left_on_each_nm2": {"O*": 4.8}, "most_limiting_step": "Ni(CH2CHCH2)(Cp)* → Ni(cyclo[CCHCHCHCH])(CH2CHCH2)* + H*, in the dose and purge of Ni(CH2CHCH2)Cp. Its barrier on the bare face is 0.42 eV. Made ten times faster both ways, it raises the growth a few cycles later from 1e-05 to 7.1e-05, the most of 47 tried that pile up no residue. Over the last 20 of 200 more cycles the mean growth is 7.1e-05 with that haste, and 1e-05 without."}}, "rev-vdW-DF2, if every adsorbate crowds every other": {"50 to 500 °C": "no growth of Ni, with solid C favoured", "525 to 575 °C": "unlimited growth, with solid C favoured", "600 to 650 °C": "self-limited growth"}}, "one_simulated_cycle": {"about": "Cycle 4 of rev-vdW-DF2's simulation at 350 °C, on each nm². Only the largest amounts are given.", "doses": [{"dose": "Ni(CH2CHCH2)Cp", "gases_given_off_less_taken_up": {"H2(g)": 6.8, "Ni(CH2CHCH2)Cp(g)": -2.4, "CO2(g)": 1.5, "H2O(g)": 1.2, "CO(g)": 0.65}, "left_after_its_purge": {"O*": 4.3, "CCHCHC*": 2.6, "CHCCHC*": 0.88, "CCHCCHC*": 0.62}}, {"dose": "H2O", "gases_given_off_less_taken_up": {"H2(g)": 41, "H2O(g)": -37, "CO2(g)": 15, "CO(g)": 2.2}, "left_after_its_purge": {"O*": 9.1}}]}, "simulated_window_up_to_400_°C": {"rev-vdW-DF2": "300 to 400 °C", "r²SCAN+rVV10": "350 to 400 °C", "optB88-vdW": "300 to 400 °C", "RPBE": "none", "agreement": "The functionals disagree on whether there is one.", "rev-vdW-DF2, if every adsorbate crowds every other": "none", "what the precursor's own deposition leaves of each window if its carbon can also become graphite with no barrier": {"rev-vdW-DF2": "none", "r²SCAN+rVV10": "none", "optB88-vdW": "none"}, "caveat": "Within rev-vdW-DF2's window, a long dose of the precursor by itself favours solid C. It might go on decomposing on that solid, which the model can't show, so a real window may end far lower.", "solids_within_a_cycle": "At 350 °C rev-vdW-DF2 favours solid C after Ni(CH2CHCH2)Cp, by 0.99 eV an atom. The model keeps such atoms on top, for another dose to remove, so a real film may be less pure, or that solid.", "self-limited growth, without the window's other conditions": {"rev-vdW-DF2": "250 to 400 °C", "r²SCAN+rVV10": "275 to 400 °C", "optB88-vdW": "250 to 400 °C", "RPBE": "none"}}}